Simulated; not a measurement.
{"title": "The resistivity that dilute Ar adds to CoSi2", "method": "Plane-wave PAW DFT in our DFT code, at 570 eV with a Fermi–Dirac smearing of 0.1 eV. In a small cell of 81 sites, r²SCAN relaxed each defect from one or more shaken starts with no symmetry, and the lowest end was searched for lower electronic and magnetic states in each functional but LAK, which is run without spin, and only where r²SCAN finds no moment. A moment that gains under 0.01 eV is dropped. That form, and up to two within 0.2 eV of it, were then relaxed with their symmetry held in a large cell of 192 sites at the crystal's own lattice, which chose between them. The resistivity is that of a lone defect in the infinite metal, to all orders in the large cell's self-consistent potential (on 3×3×3 k-points), and is averaged over its equivalent sites and orientations. One at.% is one defect for each 100 of the crystal's atoms. Between the sites, a separate search in that small cell began from the host's own relaxed interstitials, with the guest in the place of a neighbouring host atom. Up to five of its lowest new ends were further starts, and were ranked in the large cell too. One is taken if it's lower by about 0.02 eV or more. PBEsol, RPBE and LAK take the same structure, scaled to their own volume of the crystal. It's the cold, dilute limit, with no phonons, clusters or Kondo effect, and with no spin–orbit coupling unless that is named.", "our tests": "In our r²SCAN tests on about ten symmetric defects in six good metals, a denser mesh or a smearing of 0.04 eV changed the resistivity by at most 2%, and a cell of half the size by at most 4% (or 5% for one very weak scatterer). On 28 impurities' places, about twice as many fresh starts of the same kinds found nothing lower by more than about 0.01 eV, but other kinds of start often did. The functionals' spread is no bound on the error. Every guest between the sites also had a separate search, which began with it in a host atom's place. That found a lower form for about one in twelve, all in compounds, and their records give that form or tell of it. About half of all the guests between the sites also had a wider search in VASP, which led to a form lower than ours for about 4% of them, so some of the rest probably have one too. Where H, B, C, N, O, F, P, S, Cl or Ar stands for a host atom, it was also searched from farther off that site. That found a lower form or pair at about one site in five, as their records say. Other guests had that search only in a few roomy hosts. About 600 of the searched sites also had a wider search in VASP, which led to a still lower form or pair at about 4% of them, so some of the rest probably have one too.", "lab check": "This method passed its lab check on elemental metals. The main method differed from the measured residual resistivities of 67 solutes and vacancies, in 12 elemental metals, by 30% on average, where our limit for passing is 35%. The 6 vacancies were off by a factor of 1.6 on average (5 too high), and the 12 solutes in cobalt by a factor of 1.6 on average (11 too low). The worst was a magnetic solute, too low by a factor of 4.9 in r²SCAN, but within a quarter in three other functionals. The main method differed from 6 less certain values, among them Ru's only two, by a factor of 2.3 on average. We found no measurement for Rh, Ir or a compound.", "host": {"formula": "CoSi2", "structure": "fluorite", "space group": "Fm-3m (225)", "a, b and c in r²SCAN, Å": [5.316, 5.316, 5.316]}, "defects": [{"defect": "Ar as an extra atom that has pushed Co off its site", "the added resistivity in the dilute limit, in µΩ·cm per at.%, as a mean over directions": {"r²SCAN": 25.5, "PBEsol": 25.3, "RPBE": 25.6, "LAK": 25.8}, "the methods' range, as % of their mean": 2, "that resistivity from the small cell, in r²SCAN": {"relaxed": 26.3}, "the relaxed defect, in r²SCAN": {"nearest atoms' distances from it, Å (and those of their sites in the perfect crystal)": ["4 Si at 2.63 (2.13)", "4 Si at 2.86 (2.51)", "1 Co at 2.95 (0.34)"], "largest move of a host atom, Å": 2.61, "its distance from the nearest site, which is Co's, Å": 0.34, "host atoms that moved over 1 Å": ["Co by 2.61 Å, to 2.28 Å from the nearest site, which is Si's"], "swelling of the crystal at a fixed number of sites, Å³, from the stress": 26.1, "Bader charge, e": -0.22, "host atoms' median Bader charges, e": {"Co": -1.19, "Si": 0.59}}, "search": {"starts": 5, "of which ended in this form": 1, "next lowest ends, in r²SCAN": [{"eV higher, in the large cell": 3.03, "nearest atoms": {"Co": 1, "Si": 2}, "shortest distance, Å": 2.02}, {"eV higher, in the small cell": 3.63, "nearest atoms": {"Co": 1, "Si": 8}, "shortest distance, Å": 2.16}, {"eV higher, in the small cell": 3.78, "nearest atoms": {"Si": 8, "Co": 6}, "shortest distance, Å": 2.51}]}, "doubts": ["Some of these results are doubtful; see the notes after them."], "notes_on_the_results": {"doubts": ["A host atom has moved 2.61 Å from its site, so the method is less reliable for it.", "Its r²SCAN energy of formation is about 0.3 eV lower than in the small cell, and so may not have converged.", "In r²SCAN it lies 0.2 eV above two separate defects, Ar on the Co site and an extra Co atom, so it's probably only metastable against parting into those."]}}, {"defect": "Ar on the Co site", "the added resistivity in the dilute limit, in µΩ·cm per at.%, as a mean over directions": {"r²SCAN": 20.4, "PBEsol": 20.0, "RPBE": 20.4, "LAK": 20.8}, "the methods' range, as % of their mean": 4, "that resistivity from the small cell, in r²SCAN": {"relaxed": 21.1, "with the host's atoms left on their sites": 28.7}, "the relaxed defect, in r²SCAN": {"nearest atoms' distances from it, Å (and those of their sites in the perfect crystal)": ["8 Si at 2.74 (2.30)"], "largest move of a host atom, Å": 0.44, "swelling of the crystal at a fixed number of sites, Å³, from the stress": 24.5, "Bader charge, e": -0.21, "host atoms' median Bader charges, e": {"Co": -1.19, "Si": 0.59}}, "search": {"starts": 2, "of which ended in this form": 2}}, {"defect": "Ar on the Si site", "the added resistivity in the dilute limit, in µΩ·cm per at.%, as a mean over directions": {"r²SCAN": 16.6, "PBEsol": 15.9, "RPBE": 16.5, "LAK": 17.3}, "the methods' range, as % of their mean": 8, "that resistivity from the small cell, in r²SCAN": {"relaxed": 16.2, "with the host's atoms left on their sites": 12.2}, "the relaxed defect, in r²SCAN": {"nearest atoms' distances from it, Å (and those of their sites in the perfect crystal)": ["4 Co at 2.38 (2.30)", "6 Si at 2.83 (2.66)"], "largest move of a host atom, Å": 0.17, "swelling of the crystal at a fixed number of sites, Å³, from the stress": 12.2, "Bader charge, e": -0.13, "host atoms' median Bader charges, e": {"Co": -1.17, "Si": 0.58}}, "search": {"starts": 2, "of which ended in this form": 2}}], "where it sits": {"about": "Each place's energy over the lowest one's, in eV, with any host atom that it replaces returned to the crystal. Vibrations are left out, and this doesn't say how much dissolves. The energies depend on the host's chemical potentials, and are given at the two outer bounds, where one of its own point defects costs nothing. A compound that forms a second phase first can stop an eV or more short of either. A functional is left out if those defects lack it, or if in it they would form by themselves. A place that is lowest at both bounds is lowest at any composition, and otherwise these don't settle it.", "at the bound that is rich in Co": {"as an extra atom that has pushed Co off its site": {"r²SCAN": 0.24, "PBEsol": 0.13, "RPBE": 0.16}, "on the Co site": {"r²SCAN": 0.0, "PBEsol": 0.0, "RPBE": 0.02}, "on the Si site": {"r²SCAN": 0.24, "PBEsol": 0.06, "RPBE": 0.0}}, "at the bound that is rich in Si": {"as an extra atom that has pushed Co off its site": {"r²SCAN": 1.18, "PBEsol": 0.99, "RPBE": 1.04}, "on the Co site": {"r²SCAN": 0.0, "PBEsol": 0.0, "RPBE": 0.0}, "on the Si site": {"r²SCAN": 1.65, "PBEsol": 1.34, "RPBE": 1.34}}, "halfway between those": {"as an extra atom that has pushed Co off its site": {"r²SCAN": 0.71, "PBEsol": 0.56, "RPBE": 0.59}, "on the Co site": {"r²SCAN": 0.0, "PBEsol": 0.0, "RPBE": 0.0}, "on the Si site": {"r²SCAN": 0.95, "PBEsol": 0.7, "RPBE": 0.66}}}, "series": ["The resistivity of Ar between the sites in conductors for wiring", "The resistivity of foreign atoms between the sites of CoSi2", "The resistivity of Ar in place of an atom in conductors for wiring", "The resistivity of foreign atoms on the Co site of CoSi2", "The resistivity of foreign atoms on the Si site of CoSi2"], "structures, in r²SCAN": {"crystal": {"primitive vectors, Å": [[0.0, 2.658, 2.658], [2.658, 0.0, 2.658], [2.658, 2.658, 0.0]], "atoms, Å": ["Co 0 0 0", "Si 1.329 1.329 1.329", "Si 3.987 3.987 3.987"], "supercell, in primitive vectors": [[4, 0, 0], [0, 4, 0], [0, 0, 4]]}, "Ar as an extra atom that has pushed Co off its site": {"place in the crystal, Å": [2.658, 2.658, -0.335], "nearest atoms, from there": ["Ar 0 0 0", "Si -1.616 1.616 -1.31", "Si 1.616 -1.616 -1.31", "Si -1.616 -1.616 -1.31", "Si 1.616 1.616 -1.31", "Si -1.538 -1.538 1.862", "Si 1.538 1.538 1.862", "Si -1.538 1.538 1.862", "Si 1.538 -1.538 1.862", "Co 0 0 2.947", "Co -2.669 0 -2.356", "Co 0 2.669 -2.356", "Co 0 -2.669 -2.356", "Co 2.669 0 -2.356", "Co -2.636 -2.636 0.321", "Co 2.636 2.636 0.321", "Co -2.636 2.636 0.321", "Co 2.636 -2.636 0.321", "Co 0 -2.606 3.026", "Co 2.606 0 3.026", "Co -2.606 0 3.026", "Co 0 2.606 3.026", "Si 1.326 -1.326 -3.751", "Si -1.326 1.326 -3.751", "Si -1.326 -1.326 -3.751", "Si 1.326 1.326 -3.751"]}, "Ar on the Co site": {"place in the crystal, Å": [0.0, 0.0, 0.0], "nearest atoms, from there": ["Ar 0 0 0", "Si 1.583 1.583 1.583", "Si -1.583 -1.583 1.583", "Si -1.583 1.583 -1.583", "Si -1.583 1.583 1.583", "Si 1.583 -1.583 -1.583", "Si 1.583 -1.583 1.583", "Si 1.583 1.583 -1.583", "Si -1.583 -1.583 -1.583", "Co 2.654 2.654 0", "Co -2.654 -2.654 0", "Co 2.654 0 2.654", "Co 0 -2.654 2.654", "Co -2.654 0 -2.654", "Co 0 2.654 -2.654", "Co 0 2.654 2.654", "Co -2.654 0 2.654", "Co -2.654 2.654 0", "Co 0 -2.654 -2.654", "Co 2.654 0 -2.654", "Co 2.654 -2.654 0"]}, "Ar on the Si site": {"place in the crystal, Å": [1.329, 1.329, 1.329], "nearest atoms, from there": ["Ar 0 0 0", "Co -1.373 -1.373 -1.373", "Co 1.373 1.373 -1.373", "Co 1.373 -1.373 1.373", "Co -1.373 1.373 1.373", "Si 0 0 2.825", "Si 0 2.825 0", "Si -2.825 0 0", "Si 2.825 0 0", "Si 0 -2.825 0", "Si 0 0 -2.825", "Si 2.664 2.664 0.015", "Si -2.664 -2.664 0.015", "Si 2.664 0.015 2.664", "Si -0.015 -2.664 2.664", "Si -2.664 0.015 -2.664", "Si -0.015 2.664 -2.664", "Si 0.015 2.664 2.664", "Si -2.664 -0.015 2.664", "Si -2.664 2.664 -0.015", "Si 0.015 -2.664 -2.664", "Si 2.664 -0.015 -2.664", "Si 2.664 -2.664 -0.015"]}}, "run_times": ["r²SCAN relaxation of the perfect crystal in our DFT code (3 atoms): 4 s on 8 vCPUs (AMD EPYC).", "r²SCAN relaxations from several starts, without symmetry, in our DFT code, 4 runs (81 to 82 atoms): 361 to 1,362 s each on 16 vCPUs (AMD EPYC, AMD EPYC 9R45, Intel Xeon, Intel Xeon 6975P-C).", "r²SCAN relaxation in our DFT code, 4 runs (192 to 193 atoms): 68 to 457 s each on 16 vCPUs (AMD EPYC, AMD EPYC 9R45, Intel Xeon, Intel Xeon 6975P-C).", "r²SCAN search for lower electronic states in our DFT code, 3 runs (81 to 82 atoms): 222 to 946 s each on 16 vCPUs (Intel Xeon, Intel Xeon 6975P-C).", "PBEsol stresses of the perfect crystal, for its volume, in our DFT code (3 atoms): 7 s on 8 vCPUs (AMD EPYC).", "PBEsol search for lower electronic states in our DFT code, 3 runs (81 to 82 atoms): 145 to 491 s each on 16 vCPUs (Intel Xeon, Intel Xeon 6975P-C).", "RPBE stresses of the perfect crystal, for its volume, in our DFT code (3 atoms): 8 s on 8 vCPUs (AMD EPYC).", "RPBE search for lower electronic states in our DFT code, 3 runs (81 to 82 atoms): 140 to 222 s each on 16 vCPUs (AMD EPYC, AMD EPYC 9755, Intel Xeon).", "r²SCAN residual resistivity in our DFT code, 8 runs (81 to 193 atoms): 44 to 344 s each on 16 vCPUs (AMD EPYC 9755, Intel Xeon, Intel Xeon 6975P-C).", "PBEsol residual resistivity in our DFT code, 3 runs (192 to 193 atoms): 114 to 325 s each on 16 vCPUs (AMD EPYC, Intel Xeon).", "RPBE residual resistivity in our DFT code, 3 runs (192 to 193 atoms): 152 to 175 s each on 16 vCPUs (AMD EPYC, Intel Xeon).", "LAK stresses of the perfect crystal, for its volume, in our DFT code (3 atoms): 12 s on 8 vCPUs (AMD EPYC).", "LAK residual resistivity in our DFT code, 3 runs (192 to 193 atoms): 236 to 822 s each on 16 vCPUs (AMD EPYC, AMD EPYC 9755, Intel Xeon).", "r²SCAN single point on the perfect supercell in our DFT code, 2 runs (81 to 192 atoms): 10 to 12 s each on 16 vCPUs (AMD EPYC).", "PBEsol single point on the perfect supercell in our DFT code (192 atoms): 10 s on 16 vCPUs (AMD EPYC).", "RPBE single point on the perfect supercell in our DFT code (192 atoms): 10 s on 16 vCPUs (AMD EPYC).", "r²SCAN stresses of the perfect crystal, for its volume, in our DFT code (3 atoms): 13 s on 8 vCPUs (AMD EPYC)."]}